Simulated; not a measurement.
{"formula": "C7H5FO2", "space_group": "P2_1/c", "property": "orbital make-up of the electronic states", "method": {"name": "r²SCAN+rVV10, with Löwdin's projections of the states", "program": "our DFT code", "known_error": "In our tests on 61 crystals, our DFT code and VASP agreed within 0.05 eV on a centre and 1 point on a share nine times in ten, but another choice of orbitals often changes a share by 10 to 60% of itself, and typically moves a centre by 0.1 eV, or by 0.3 for an early metal's d and 0.7 for a metal's p."}, "notes": ["Our DFT code projects the states on free atoms' orbitals, made orthogonal by Löwdin's method, and our own script averages over energy, so counts and shares are approximate.", "A shell's centre is the mean energy of the middle 80% of its filled states, over all its element's atoms, and its marks are the means around their 10% and 90% points. Its count includes its share of the bonds, so a formally empty shell has one too.", "Energies are from the valence-band top, and states are counted down to −12 eV. A shell may have gaps between its marks, so its centre is a mean and needn't be a level. Weight in a distant band can pull a mark far out, and the centre too.", "The shares of the highest filled and the lowest empty state are means over any states that are degenerate with them. Those within 0.3 eV can differ, since a flatter band nearby can outweigh that state.", "The rest of the states lies in shells that aren't named, such as most elements' outer s, or in no orbital, as between the atoms.", "The remaining notes are on the crystal's structure and ground state.", "In a crystal of molecules, the gap in r²SCAN+rVV10 was typically 35 to 45% narrower than by G₀W₀ in our tests."], "caution": "Some of these results are doubtful; see the notes after them.", "structure": {"cell": {"a": 3.625, "b": 6.093, "c": 26.674, "beta": 91.73}, "sites": [["C", "4e", 0.0946, 0.1715, 0.1292], ["C", "4e", 0.1655, 0.0336, 0.0893], ["C", "4e", 0.182, 0.0973, 0.177], ["C", "4e", 0.323, 0.6727, 0.5979], ["C", "4e", 0.3387, 0.606, 0.687], ["C", "4e", 0.403, 0.682, 0.0555], ["C", "4e", 0.4101, 0.7414, 0.6468], ["H", "4e", 0.0292, 0.6687, 0.8769], ["H", "4e", 0.1004, 0.0855, 0.0513], ["H", "4e", 0.3467, 0.6441, 0.9841], ["H", "4e", 0.402, 0.655, 0.7253], ["H", "4e", 0.4659, 0.0987, 0.347], ["O", "4e", 0.2783, 0.7511, 0.0116], ["O", "4e", 0.4241, 0.0082, 0.4388], ["F", "4e", 0.1089, 0.2298, 0.2161]], "relaxed_in": "r²SCAN+rVV10", "starting_structure": "a measured one from the Crystallography Open Database"}, "values": {"filled_shells": {"C 2p": {"electrons_per_atom": 2.6, "centre_eV": -4.63, "lower_mark_eV": -9.4, "upper_mark_eV": -0.6}, "H 1s": {"electrons_per_atom": 0.6, "centre_eV": -5.86, "lower_mark_eV": -10.0, "upper_mark_eV": -2.7}, "O 2p": {"electrons_per_atom": 4.7, "centre_eV": -3.96, "lower_mark_eV": -8.5, "upper_mark_eV": -1.1}, "F 2p": {"electrons_per_atom": 5.3, "centre_eV": -5.61, "lower_mark_eV": -8.8, "upper_mark_eV": -2.9}}, "shares_within_0.3_eV_of_the_valence_band_top_percent": {"C 2p": 86, "F 2p": 7, "O 2p": 6, "the rest": 1}, "shares_within_0.3_eV_of_the_conduction_band_bottom_percent": {"C 2p": 75, "O 2p": 18, "F 2p": 2, "the rest": 4}, "shares_of_the_highest_filled_state_percent": {"C 2p": 87, "F 2p": 7, "O 2p": 6, "the rest": 1}, "shares_of_the_lowest_empty_state_percent": {"C 2p": 74, "O 2p": 17, "F 2p": 2, "the rest": 7}}, "ground_state": {"method": "r²SCAN+rVV10", "program": "our DFT code", "energy_above_hull_meV_per_atom": 224, "magnetic_order": "none"}, "notes_on_the_results": {"notes": ["What a shell has below the lowest energy that is counted, as in the 2s bands of N, O and F, is left out, so its count can be short. That limit may run through a band here, so the marks and centres of H 1s may depend on it."]}, "run_times": {"this_property": ["Our DFT code, r²SCAN+rVV10 single point with density of states (60 atoms, 84 k-points, 405-point k-mesh for the density of states): 93 s on 16 vCPUs (AMD EPYC)."]}}